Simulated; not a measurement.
{"formula": "SrTiIr", "space_group": "P4/nmm", "property": "orbital make-up of the electronic states", "method": {"name": "r²SCAN, with Löwdin's projections of the states", "program": "our DFT code", "known_error": "In our tests on 61 crystals, our DFT code and VASP agreed within 0.05 eV on a centre and 1 point on a share nine times in ten, but another choice of orbitals often changes a share by 10 to 60% of itself, and typically moves a centre by 0.1 eV, or by 0.3 for an early metal's d and 0.7 for a metal's p."}, "notes": ["Our DFT code projects the states on free atoms' orbitals, made orthogonal by Löwdin's method, and our own script averages over energy, so counts and shares are approximate.", "A shell's centre is the mean energy of the middle 80% of its filled states, over all its element's atoms, and its marks are the means around their 10% and 90% points. Its count includes its share of the bonds, so a formally empty shell has one too.", "Energies are from the Fermi level, and states are counted down to −12 eV, or −17 for Ti 3d. A shell may have gaps between its marks, so its centre is a mean and needn't be a level. Weight in a distant band can pull a mark far out, and the centre too.", "Densities of states are of both spins, and are converged to about 5%, except beside narrow peaks and in dips. Those at the Fermi level are averaged over about 0.1 eV, so beside a steep edge they take in its tail.", "The rest of the states lies in shells that aren't named, such as most elements' outer s, or in no orbital, as between the atoms. Most metals' empty p shells aren't projected on, so their neighbours' counts and shares take in part of that weight.", "The empty d shell of Sr is projected on for the shares, and not for the counts.", "The d shell of Sr is wide enough to take in part of the neighbours' states, so its weight at the Fermi level can be too high.", "These states are calculated without spin–orbit coupling, which would split Ir 5d."], "structure": {"origin_choice": 2, "cell": {"a": 4.267, "c": 8.517}, "sites": [["Sr", "2c", 0.25, 0.25, 0.3287], ["Ti", "2a", 0.75, 0.25, 0], ["Ir", "2c", 0.25, 0.25, 0.8419]], "relaxed_in": "r²SCAN", "starting_structure": "a calculated one from the Alexandria database"}, "values": {"filled_shells": {"Ti 3d": {"electrons_per_atom": 2.8, "centre_eV": -2.59, "lower_mark_eV": -3.9, "upper_mark_eV": -0.3}, "Ir 5d": {"electrons_per_atom": 8.2, "centre_eV": -3.11, "lower_mark_eV": -3.8, "upper_mark_eV": -2.2}}, "states_at_the_fermi_level_per_eV_per_atom": 1.1, "mean_states_per_eV_per_atom_in_ranges_from_the_fermi_level": {"−1.5 to 0 eV": 0.59, "−0.3 to 0 eV": 0.79, "0 to 0.3 eV": 1.05, "0 to 1.5 eV": 1.09}, "shares_at_the_fermi_level_percent": {"Ti 3d": 51, "Sr 4d": 22, "Ir 5d": 9, "the rest": 17}, "states_at_the_fermi_level_per_eV_per_atom_of_its_element": {"Sr 4d": 0.74, "Ti 3d": 1.69, "Ir 5d": 0.31}}, "ground_state": {"method": "r²SCAN", "program": "our DFT code", "energy_above_hull_meV_per_atom": 61, "magnetic_order": "none"}, "notes_on_the_results": {"notes": ["Within 1.5 eV of the Fermi level the density of states, per eV and atom and averaged over about 0.1 eV, is highest (2.14) at +1.35 eV. Within 1.5 eV of the Fermi level it is lowest (0.36) at −0.60 eV."]}, "run_times": {"this_property": ["Our DFT code, r²SCAN single point with density of states, 2 runs (6 atoms, 256 k-points, 1,800-point k-mesh for the density of states): 34 s each on 4 vCPUs (AMD EPYC).", "Of these, the runs added for the analysis of the shells (methods run: r²SCAN) used 2.3 vCPU-minutes.", "Of these, the runs added for the analysis of the Fermi level (methods run: r²SCAN) used 2.3 vCPU-minutes.", "A calculation may also rest on runs that weren't added for it."]}}